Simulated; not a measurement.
{"formula": "MoPd2Cu", "space_group": "P4/mmm", "property": "Bader charges", "method": {"name": "r²SCAN, with Bader's analysis of the density", "program": "our DFT code", "known_error": "In our tests on over 100 crystals, our DFT code's and VASP's mean charges of an element differed by 0.01 e in the median, and by about 0.3 e at most, in perchlorates, where our DFT code's match a calculation with all the electrons."}, "notes": ["A Bader charge is not an oxidation state: in a salt it's usually smaller, and in an alloy it also counts how the atoms share the space.", "Our own script averages the atoms' charges, and gives any maximum of the density on a bond between two like atoms of a non-metal or metalloid to those atoms.", "Electrons between the atoms, as in an electride, count as an atom's unless the density has a maximum there."], "values": {"mean_charges_e": {"Mo": 0.72, "Pd": -0.44, "Cu": 0.17}, "mean_basin_volumes_Å3": {"Mo": 13.8, "Pd": 15.6, "Cu": 11.4}}, "structure": {"cell": {"a": 2.74, "c": 7.506}, "sites": [["Mo", "1a", 0, 0, 0], ["Pd", "2h", 0.5, 0.5, 0.2606], ["Cu", "1b", 0, 0, 0.5]], "relaxed_in": "r²SCAN", "starting_structure": "a calculated one from the Alexandria database"}, "ground_state": {"method": "r²SCAN", "program": "our DFT code", "energy_above_hull_meV_per_atom": 23, "magnetic_order": "none"}, "run_times": {"this_property": ["Our DFT code, r²SCAN single point with Bader charges (4 atoms, 3,468 k-points): 24 s on 4 vCPUs (AMD EPYC)."]}}